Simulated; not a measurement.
{"formula": "C22H18O6", "space_group": "C2", "property": "relaxed structure and formation energy", "method": {"name": "r²SCAN+rVV10", "program": "dft", "known_error": "On molecular and organic crystals with hydrogen in our tests, none with a Hubbard U, it put 14 formation energies 0.1 eV per atom below their measured enthalpies, and made volumes 5% too small, on average. Its competing phases and elements may have used any of our builds. Put on one zero, their energies agreed within 0.13 meV per atom in nine of ten, but about one magnetic run in fifty ended in another state."}, "notes": ["The hull is built from a list of measured and predicted phases of these elements, in the same method. Most of those were relaxed by a learned potential and then loosely by DFT, which in a few left the potential's cell as it was.", "The formation energy leaves out zero-point energy, which matters with so much hydrogen.", "The cohesive energy is relative to free atoms, and not to free molecules.", "An organic compound can lie far above the hull and still keep, since its bonds change only over high barriers.", "The groups are judged by their atoms' distances, and leave out bonds to metals.", "A label such as C1 counts that element's sites, in the structure's order.", "The formation energy is relative to graphite, H₂ molecules and O₂ molecules.", "Our list of phases has no other structure of this formula, so none was compared.", "In a crystal of molecules, the gap in r²SCAN+rVV10 was typically 35 to 45% narrower than by G₀W₀ in our tests."], "values": {"formation_energy_eV_per_atom": -0.217, "energy_above_hull_meV_per_atom": 242, "cohesive_energy_eV_per_atom": 5.19, "band_gap_eV": 2.3, "gap_is_direct": true, "least_direct_gap_eV": 2.3, "density_g_per_cm3": 1.53, "volume_Å3_per_atom": 8.96, "magnetic_order": "none", "covalent_groups_of_non_metals_per_formula_unit": {"C22H18O6": 1}, "dimensions_of_bonding": 0, "is_polar": true, "nearest_neighbours_Å": {"C–H": 1.08, "C–O": 1.22, "C–C": 1.34}, "neighbours": {"C1": "1 O at 1.23 Å and 2 C at 1.47 and 1.53 Å", "C2 and C3": "3 C at 1.39 to 1.47 Å", "C4, C5, C6, C7, C9 and C10": "1 H at 1.08 Å and 2 C at 1.34 to 1.46 Å (C–C–C 120 to 124°)", "C8": "2 O at 1.22 and 1.35 Å and 1 C at 1.46 Å", "C11": "3 H (1 at 1.08 and 2 at 1.09 Å) and 1 O at 1.43 Å", "H1, H2, H3, H4, H5, H6, H7, H8 and H9": "1 C at 1.08 to 1.09 Å", "O1 and O2": "1 C at 1.22 to 1.23 Å", "O3": "2 C at 1.35 and 1.43 Å (115° apart)"}, "lowest_mixture_of_other_formulas": [{"formula": "C", "share_of_atoms": 0.446}, {"formula": "H2O", "space_group": "R-3", "share_of_atoms": 0.391, "formation_energy_eV_per_atom": -1.067, "structure_is_from": "the Materials Project"}, {"formula": "CH4", "space_group": "I-43m", "share_of_atoms": 0.163, "formation_energy_eV_per_atom": -0.258, "structure_is_from": "the Materials Project"}], "energy_above_that_mixture_meV_per_atom": 242}, "measured": ["Measured at 110 K: a = 21.979 Å, b = 3.805 Å, c = 12.816 Å and β = 125.11° (Dang et al., Organic letters, 2014; COD 1518073). The relaxed volume is 6.0% smaller. In the measured cell, the relaxed fractional coordinates put every atom but H within 0.18 Å of its measured place, and every H within 0.29 Å. A measured place of H is often rough, above all where it was found with X-rays, which hardly see H and put it too near the atom that it is bonded to.", "Measured: volume 9.53 Å³/atom (110 K, diffraction)."], "structure": {"cell": {"a": 21.832, "b": 3.67, "c": 12.538, "beta": 124.9}, "sites": [["C", "4c", 0.0084, 0, 0.0684], ["C", "4c", 0.024, 0.1999, 0.7799], ["C", "4c", 0.0446, 0.1609, 0.9091], ["C", "4c", 0.0527, 0.1484, 0.3325], ["C", "4c", 0.072, 0.0019, 0.4458], ["C", "4c", 0.078, 0.3197, 0.7615], ["C", "4c", 0.1165, 0.2601, 0.0134], ["C", "4c", 0.149, 0.9741, 0.5604], ["C", "4c", 0.1498, 0.406, 0.8663], ["C", "4c", 0.1689, 0.3816, 0.9926], ["C", "4c", 0.2252, 0.6191, 0.3453], ["H", "4c", 0.0306, 0.8829, 0.457], ["H", "4c", 0.0631, 0.3588, 0.6637], ["H", "4c", 0.0964, 0.2475, 0.3236], ["H", "4c", 0.1315, 0.2338, 0.1114], ["H", "4c", 0.1895, 0.5012, 0.847], ["H", "4c", 0.1932, 0.7599, 0.3741], ["H", "4c", 0.2243, 0.4565, 0.0749], ["H", "4c", 0.2069, 0.337, 0.3207], ["H", "4c", 0.2195, 0.7527, 0.2623], ["O", "4c", 0.064, 0.8292, 0.1514], ["O", "4c", 0.167, 0.8221, 0.6608], ["O", "4c", 0.1986, 0.1338, 0.544]], "relaxed_in": "r²SCAN+rVV10", "before_relaxation": {"source": "a measured one from the Crystallography Open Database", "space_group": "C2", "cell": {"a": 21.979, "b": 3.805, "c": 12.816, "beta": 125.11}, "sites": [["C", "4c", 0.0086, 0, 0.0677], ["C", "4c", 0.0251, 0.221, 0.7863], ["C", "4c", 0.0447, 0.1685, 0.9114], ["C", "4c", 0.0509, 0.1601, 0.3269], ["C", "4c", 0.0672, 0.0128, 0.4379], ["C", "4c", 0.0793, 0.3512, 0.7721], ["C", "4c", 0.1156, 0.2604, 0.015], ["C", "4c", 0.1427, 0.9791, 0.5532], ["C", "4c", 0.1493, 0.4301, 0.8747], ["C", "4c", 0.168, 0.3922, 0.997], ["C", "4c", 0.2315, 0.6047, 0.3499], ["H", "4c", 0.0273, 0.928, 0.4399], ["H", "4c", 0.067, 0.3861, 0.6886], ["H", "4c", 0.0911, 0.227, 0.3229], ["H", "4c", 0.1284, 0.2331, 0.0991], ["H", "4c", 0.1855, 0.5114, 0.8619], ["H", "4c", 0.1985, 0.7241, 0.3668], ["H", "4c", 0.2162, 0.4554, 0.0683], ["H", "4c", 0.217, 0.357, 0.33], ["H", "4c", 0.2274, 0.7169, 0.2773], ["O", "4c", 0.0629, 0.8382, 0.1488], ["O", "4c", 0.1577, 0.8367, 0.649], ["O", "4c", 0.1936, 0.1279, 0.5401]]}}, "notes_on_the_results": {"notes": ["DFT reaches this structure both by itself and after a learned potential has taken the relaxation's first steps. No distortion of lower symmetry was looked for, except any that an order of spins or orbitals brings, so the crystal may be unstable against one.", "Its volume ends 6% smaller than in the measured structure from which it began. The calculation leaves out thermal and zero-point expansion.", "The strongest bonds, judged by their lengths, form separate C₂₂H₁₈O₆ groups, and the shortest contact between those is H–H at 2.14 Å. Between atoms other than H it is C–O at 3.02 Å.", "No moments survive from a start with parallel spins.", "The band gap is direct, at the zone-boundary point k = (1, 0, −0.5). The conduction bands are as low at the zone-boundary point k = (1, 0, 0), to within 0.01 eV. Here k is in the reciprocal axes of the conventional cell."]}, "run_times": {"relaxation_and_ground_state": ["The learned potential PET-MAD, first guess at the structure, which DFT may not use (46 atoms): 36 s on 4 vCPUs (AMD EPYC).", "r²SCAN+rVV10 single point, 2 runs (46 atoms, 24 k-points, spin-polarised): 12 s each on 16 vCPUs (AMD EPYC).", "r²SCAN+rVV10 relaxation, 4 runs (46 atoms): from 17 s (24 k-points, 7 steps) to 25 s (24 k-points, 13 steps) on 16 vCPUs (AMD EPYC), summing to 82 s.", "r²SCAN+rVV10 single point with band energies, 3 runs (46 atoms, 24 k-points): from 12 s (bands at 11 k-points) to 20 s (bands at 63 k-points) on 16 vCPUs (AMD EPYC), summing to 45 s.", "Together these used 43 vCPU-minutes."]}}